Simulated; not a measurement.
{"formula": "CoAsP", "space_group": "Pmn2_1", "property": "band gap", "method": {"name": "HSE06, without phonons or spin–orbit coupling", "program": "dft", "known_error": "In our tests HSE06 closed several narrow gaps, of up to 0.3 eV, and an optical one of 0.75 eV. A zero can also be false where the real crystal has a lower symmetry."}, "notes": ["The remaining notes are on the crystal's structure and ground state.", "r²SCAN puts the magnetic metals Cr, Fe and Co too low in energy beside many of their compounds, so one that has been made can seem unstable, most of all where that element is among its competing phases."], "values": {"band_gap_eV": 0.0}, "structure": {"cell": {"a": 3.02, "b": 4.929, "c": 5.697}, "sites": [["Co", "2a", 0, 0.2304, 0], ["As", "2a", 0, 0.4274, 0.373], ["P", "2a", 0, 0.0601, 0.6359]], "relaxed_in": "r²SCAN", "starting_structure": "a calculated one from the Alexandria database"}, "ground_state": {"method": "r²SCAN", "program": "dft", "energy_above_hull_meV_per_atom": 55, "band_gap_eV": 0.0, "magnetic_order": "none"}, "notes_on_the_results": {"notes": ["The remaining notes are on the crystal's structure and ground state.", "The crystal lies 55 meV per atom above another structure of this formula, one from Alexandria in space group P2_1/c."]}, "run_times": {"this_property": ["HSE06 single point with band energies (6 atoms, 250 k-points, bands at 13 k-points): 34 s on 16 vCPUs (Intel Xeon)."]}}